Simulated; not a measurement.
{"material": "amorphous SiO₂/largely crystalline HfO₂ with an oxide layer of 50% Dy and 50% Pa", "family": "dipole layers between amorphous silica and largely crystalline hafnia", "design": {"dopant": "Dy", "codopant": "Pa", "share": 50}, "added_cations_1e14_per_cm2": {"Dy": 3.63, "Pa": 3.63}, "method": "Learned potentials made this structure. NEP89 quenched the two films, and PET-MAD relaxed them, and then, with every mass set to 25 u, melted the middle of the stack at 5000 K, held it at 3200 K for 4.5 ps, cooled it to 1400 K in 9 ps and then to 100 K, and relaxed it. r²SCAN in our DFT code at 500 eV (PAW, Γ point, dipole correction) then relaxed it for up to 12 steps, towards 0.12 eV/Å. Atoms tagged 0 stayed where the potentials put them, and those tagged 2 moved as one body. The undoped stacks' and crystalline oxides' values were calculated beforehand in our DFT code, with the same PAW files. A threshold shift is the vacuum step of a blank, which is the same stack with a layer of HfO₂, less this stack's. The learned potential is poor for open 4f shells, so it melted Y in place of Dy, and only the DFT relaxation tells the two apart. There Dy is trivalent, with its 4f electrons held in the core, so their levels are left out of the gap.", "check_against_measurements": "This method missed its check: for six elements, differences between mean shifts were 0.32 V off, where 0.25 was allowed and predicting no change gives 0.44. That supports a large change's direction, and not its size. The other quantities are unchecked. Measured with Dy alone, in other stacks: about −0.25 V from a 1 nm cap, of which an unknown share reached the interface (Van Elshocht et al., Journal of Vacuum Science and Technology B 27, 209, 2009). No measured shift was compared for Pa.", "limits": "There is no silicon channel, gate metal or fixed charge, and the layer was put at the interface by hand. The potentials have no explicit long-range electrostatics. PET-MAD's energies favour large dipoles more than r²SCAN's do, so it probably exaggerates differences between layers. The slab's free faces can set its gap. The melt's height is fixed by an assumed volume for each oxide, which the added thickness mostly repeats.", "note": "This is one small glass. Its step scatters from glass to glass by 0.6 to 1.2 V, depending on the layer, so only the mean of many is a prediction. A state's shares are as our DFT code divides it among the atoms, and another division would give other shares.", "caution": "Some of these results are doubtful; see the notes after them.", "zero_of_the_shifts": "The blank only adds HfO₂ to HfO₂, which should shift nothing, yet its vacuum step lies 0.26 ± 0.05 V from that of the stack with no layer, for an unknown cause. So the zero of these shifts is unsure by about that much, and those from the blank were mostly more negative than the measured ones. This layer's mean shift is negative from the blank and positive from the stack with no layer, so the calculation doesn't show which way it moves a threshold.", "threshold_shift_of_all_cells_V": {"mean": -0.192, "standard_error": 0.068, "cells": 128, "mean_from_the_stack_with_no_layer": 0.073}, "r2SCAN": {"vacuum_step_hafnia_less_silica_eV": -1.122, "slab_gap_eV": 3.129, "highest_filled_state_shares": {"Si": 0.0, "O": 0.92, "Hf": 0.03, "Dy": 0.03, "Pa": 0.02}, "lowest_empty_state_shares": {"Si": 0.0, "O": 0.14, "Hf": 0.02, "Dy": 0.0, "Pa": 0.84}, "threshold_shift_V": -0.282, "largest_force_left_eV_per_angstrom": 0.293, "dopants": {"Dy": {"effective_coordination_number": 4.62, "oxygen_bond_angstrom": 2.193, "share_of_its_oxygens_on_Si": 0.24, "share_of_its_oxygens_on_Hf": 0.47}, "Pa": {"effective_coordination_number": 5.66, "oxygen_bond_angstrom": 2.183, "share_of_its_oxygens_on_Si": 0.0, "share_of_its_oxygens_on_Hf": 0.77}}, "Si_O_Si_bridges": 46, "oxygens_on_one_Si": 4, "O_O_bonds": 0}, "structure_from_the_learned_potentials": {"cell_angstrom": [10.5, 10.5, 29.0], "elements": "Si O Si O O Si Si O Si O O O O Si O Si O O O O Si O Si O O Si Si Si O O O O Si O O Si O O O Si O O O Si O Si O O O O O O O Si Si O O O O O O O Si Si Si O Si O O Si O O O Hf O O O Hf Hf O Hf O O O O O O O O O O Hf O O O Hf O O O Hf O O O O O Hf O O O Hf O Hf O Hf Hf O Hf O O O O O Hf Hf O Hf Hf O O O Hf O Hf Hf O O Hf O O O Hf O Hf Hf O O O Dy Pa Dy O O O Dy O O Dy O Pa O O Pa O Pa O O O O", "tags": "000011000110111111111010000111101010110101001101010011001110000000001100122111212212122122211111112122112221221221221211122211112212211221222111111111111111111111111111", "positions_angstrom": [[4.75, 7.036, 8.383], [2.42, 5.132, 5.638], [0.911, 1.338, 5.902], [9.968, 1.146, 5.133], [8.27, 0.541, 11.723], [7.318, 5.652, 9.151], [4.015, 5.354, 6.015], [6.361, 6.863, 8.593], [9.177, 10.267, 5.566], [2.218, 8.762, 8.988], [5.51, 0.8, 11.624], [8.077, 5.046, 7.736], [9.701, 4.363, 15.774], [4.168, 0.585, 10.7], [6.321, 4.565, 9.922], [0.227, 8.467, 11.155], [2.988, 4.282, 9.885], [9.619, 7.749, 12.017], [4.531, 0.748, 9.128], [1.353, 6.23, 8.816], [1.594, 4.66, 9.144], [4.184, 5.686, 7.624], [2.979, 8.344, 10.354], [8.884, 2.545, 7.848], [4.571, 6.675, 5.227], [6.017, 2.934, 5.99], [1.333, 4.062, 6.231], [6.98, 1.33, 11.165], [1.75, 7.872, 11.339], [6.244, 5.089, 12.692], [3.7, 9.593, 11.036], [9.097, 10.41, 7.206], [0.327, 3.688, 11.698], [2.568, 8.235, 5.246], [3.01, 1.685, 10.987], [8.727, 3.839, 6.875], [0.254, 10.014, 11.632], [6.999, 1.28, 9.537], [7.56, 3.459, 5.786], [8.14, 7.106, 11.855], [10.188, 4.301, 6.238], [7.118, 2.856, 11.756], [1.618, 2.688, 5.396], [0.97, 7.788, 8.599], [10.284, 8.239, 9.593], [9.817, 0.757, 11.22], [4.386, 8.223, 7.323], [10.384, 2.123, 11.797], [6.209, 0.022, 7.242], [9.786, 0.777, 9.617], [0.701, 8.116, 7.064], [10.209, 9.089, 5.046], [0.372, 4.132, 10.092], [3.097, 3.311, 11.168], [6.171, 10.5, 5.612], [0.667, 1.459, 7.502], [8.218, 6.183, 10.429], [4.576, 3.501, 11.753], [4.085, 7.25, 9.868], [5.818, 1.536, 5.151], [7.659, 10.104, 5.036], [1.819, 3.884, 7.753], [4.148, 8.184, 5.7], [5.887, 1.155, 8.352], [1.2, 8.951, 5.76], [4.926, 4.071, 5.598], [9.696, 1.158, 8.092], [5.078, 9.391, 5.111], [8.018, 6.584, 13.441], [6.056, 4.094, 11.465], [1.77, 10.483, 5.772], [5.759, 2.565, 7.561], [1.47, 7.788, 20.292], [4.305, 2.506, 23.539], [0.305, 9.51, 21.951], [6.771, 2.471, 18.304], [3.466, 7.269, 13.531], [5.351, 9.544, 19.854], [6.971, 7.756, 22.437], [6.748, 7.763, 20.247], [4.308, 6.005, 23.538], [3.162, 0.757, 23.961], [9.437, 0.758, 19.949], [5.604, 7.755, 23.909], [4.266, 9.487, 17.912], [0.307, 6.008, 21.951], [5.555, 9.509, 21.953], [1.402, 6.136, 18.404], [0.352, 4.256, 23.906], [8.081, 2.506, 22.148], [8.083, 6.006, 22.146], [8.029, 7.768, 18.419], [2.44, 0.91, 16.392], [5.134, 8.546, 15.077], [1.475, 0.733, 20.269], [2.764, 7.756, 18.502], [9.873, 4.503, 12.652], [1.832, 4.262, 16.658], [8.411, 4.256, 23.959], [0.008, 6.044, 19.822], [5.552, 2.507, 21.952], [3.163, 7.757, 23.96], [9.413, 4.279, 19.58], [1.401, 4.245, 20.243], [0.302, 2.505, 21.948], [9.557, 2.505, 23.536], [3.161, 4.257, 23.964], [0.265, 8.188, 15.394], [5.603, 4.255, 23.908], [9.56, 9.505, 23.539], [6.715, 0.776, 20.276], [9.556, 6.005, 23.536], [0.355, 0.757, 23.908], [2.672, 4.204, 18.547], [1.72, 4.256, 22.435], [2.833, 9.507, 22.149], [2.798, 0.768, 18.403], [5.556, 6.006, 21.951], [1.646, 9.49, 18.36], [6.841, 6.112, 18.135], [4.166, 7.854, 19.973], [8.414, 0.758, 23.963], [4.307, 9.507, 23.538], [6.97, 0.756, 22.438], [3.93, 2.577, 18.239], [0.207, 9.526, 19.817], [9.389, 9.501, 16.048], [4.198, 0.707, 19.938], [2.83, 2.507, 22.15], [2.834, 6.005, 22.149], [5.346, 2.49, 19.792], [5.603, 0.758, 23.91], [1.72, 0.756, 22.434], [5.967, 9.716, 16.46], [9.38, 2.326, 17.861], [8.082, 9.507, 22.155], [1.722, 7.756, 22.435], [9.48, 9.495, 18.052], [8.413, 7.754, 23.963], [0.354, 7.758, 23.907], [6.969, 4.256, 22.435], [4.122, 4.171, 20.134], [7.984, 0.84, 18.467], [0.022, 2.497, 19.817], [3.899, 5.885, 18.213], [9.43, 7.786, 19.957], [7.773, 8.257, 16.382], [8.198, 4.542, 13.957], [0.649, 2.459, 16.033], [5.696, 7.207, 13.389], [7.758, 0.341, 16.494], [1.401, 2.376, 18.374], [6.809, 8.008, 11.762], [3.655, 1.6, 14.679], [5.229, 0.834, 15.79], [3.044, 10.315, 13.704], [0.576, 6.128, 16.301], [2.599, 7.428, 16.459], [2.801, 8.678, 14.794], [6.797, 9.533, 18.44], [1.902, 3.768, 12.132], [8.095, 4.257, 17.624], [1.793, 2.682, 14.461], [5.369, 5.918, 19.77], [9.416, 6.273, 17.845], [7.084, 4.25, 15.945], [10.194, 0.716, 15.381], [6.675, 4.219, 20.282]]}, "structure_after_r2SCAN": {"cell_angstrom": [10.5, 10.5, 29.0], "elements": "Si O Si O O Si Si O Si O O O O Si O Si O O O O Si O Si O O Si Si Si O O O O Si O O Si O O O Si O O O Si O Si O O O O O O O Si Si O O O O O O O Si Si Si O Si O O Si O O O Hf O O O Hf Hf O Hf O O O O O O O O O O Hf O O O Hf O O O Hf O O O O O Hf O O O Hf O Hf O Hf Hf O Hf O O O O O Hf Hf O Hf Hf O O O Hf O Hf Hf O O Hf O O O Hf O Hf Hf O O O Dy Pa Dy O O O Dy O O Dy O Pa O O Pa O Pa O O O O", "tags": "000011000110111111111010000111101010110101001101010011001110000000001100122111212212122122211111112122112221221221221211122211112212211221222111111111111111111111111111", "positions_angstrom": [[4.75, 7.036, 8.383], [2.42, 5.132, 5.638], [0.911, 1.338, 5.902], [9.968, 1.146, 5.133], [8.296, 0.548, 11.726], [7.343, 5.667, 9.112], [4.015, 5.354, 6.015], [6.361, 6.863, 8.593], [9.177, 10.267, 5.566], [2.26, 8.719, 8.966], [5.549, 0.828, 11.641], [8.077, 5.046, 7.736], [10.985, 3.907, 15.805], [4.179, 0.572, 10.714], [6.359, 4.576, 9.89], [0.306, 8.504, 11.156], [2.963, 4.234, 9.921], [9.712, 7.755, 12.006], [4.542, 0.802, 9.154], [1.323, 6.22, 8.836], [1.6, 4.648, 9.144], [4.184, 5.686, 7.624], [3.017, 8.309, 10.336], [8.884, 2.545, 7.848], [4.571, 6.675, 5.227], [6.017, 2.934, 5.99], [1.333, 4.062, 6.231], [7.027, 1.334, 11.137], [1.802, 7.877, 11.329], [6.137, 5.057, 12.638], [3.815, 9.542, 10.939], [9.097, 10.41, 7.206], [0.345, 3.69, 11.656], [2.568, 8.235, 5.246], [2.977, 1.616, 11.019], [8.727, 3.839, 6.875], [0.306, 10.05, 11.652], [7.017, 1.288, 9.523], [7.56, 3.459, 5.786], [8.234, 7.169, 11.691], [10.188, 4.301, 6.238], [7.132, 2.873, 11.75], [1.618, 2.688, 5.396], [0.97, 7.788, 8.599], [10.326, 8.318, 9.599], [9.843, 0.762, 11.218], [4.386, 8.223, 7.323], [10.37, 2.138, 11.814], [6.209, 0.022, 7.242], [9.8, 0.787, 9.621], [0.701, 8.116, 7.064], [10.209, 9.089, 5.046], [0.371, 4.076, 10.052], [3.072, 3.241, 11.198], [6.171, 10.5, 5.612], [0.667, 1.459, 7.502], [8.316, 6.185, 10.324], [4.604, 3.377, 11.643], [4.097, 7.186, 9.873], [5.818, 1.536, 5.151], [7.659, 10.104, 5.036], [1.819, 3.884, 7.753], [4.148, 8.184, 5.7], [5.887, 1.155, 8.352], [1.2, 8.951, 5.76], [4.926, 4.071, 5.598], [9.696, 1.158, 8.092], [5.078, 9.391, 5.111], [7.993, 6.552, 13.199], [6.023, 4.084, 11.394], [1.77, 10.483, 5.772], [5.759, 2.565, 7.561], [2.645, 7.47, 19.983], [5.514, 2.21, 23.228], [1.513, 9.213, 21.639], [8.008, 2.198, 18.015], [3.656, 7.414, 13.524], [6.541, 9.282, 19.552], [8.18, 7.459, 22.125], [7.942, 7.477, 19.923], [5.516, 5.708, 23.226], [4.37, 0.46, 23.649], [10.639, 0.42, 19.674], [6.813, 7.458, 23.597], [5.438, 9.38, 17.628], [1.516, 5.712, 21.639], [6.764, 9.212, 21.641], [2.57, 5.759, 18.136], [1.561, 3.959, 23.594], [9.29, 2.209, 21.836], [9.292, 5.71, 21.834], [9.167, 7.478, 18.103], [3.706, 0.618, 16.084], [5.826, 8.399, 14.931], [2.681, 0.453, 19.953], [3.881, 7.412, 18.254], [9.913, 4.571, 12.553], [3.144, 3.954, 16.338], [9.62, 3.96, 23.647], [1.167, 5.74, 19.532], [6.761, 2.211, 21.64], [4.372, 7.46, 23.648], [10.639, 3.966, 19.289], [2.619, 3.906, 19.949], [1.51, 2.208, 21.636], [10.765, 2.208, 23.224], [4.369, 3.96, 23.652], [1.202, 7.818, 15.173], [6.811, 3.959, 23.597], [10.768, 9.209, 23.227], [7.926, 0.493, 19.971], [10.765, 5.708, 23.224], [1.564, 0.461, 23.596], [3.891, 3.902, 18.246], [2.929, 3.96, 22.123], [4.042, 9.211, 21.837], [4.04, 0.472, 18.164], [6.764, 5.709, 21.64], [2.81, 9.213, 18.055], [8.053, 5.771, 17.886], [5.375, 7.592, 19.628], [9.622, 0.462, 23.652], [5.516, 9.21, 23.226], [8.179, 0.46, 22.126], [5.161, 2.262, 17.963], [1.357, 9.227, 19.501], [10.358, 9.222, 15.735], [5.399, 0.447, 19.722], [4.039, 2.211, 21.838], [4.043, 5.709, 21.837], [6.578, 2.215, 19.498], [6.812, 0.461, 23.598], [2.928, 0.459, 22.122], [6.995, 9.48, 16.107], [10.606, 1.968, 17.621], [9.291, 9.21, 21.843], [2.93, 7.46, 22.123], [10.589, 9.182, 17.73], [9.622, 7.457, 23.651], [1.563, 7.461, 23.595], [8.178, 3.96, 22.123], [5.345, 3.906, 19.81], [9.177, 0.531, 18.178], [1.242, 2.173, 19.509], [5.069, 5.627, 17.931], [10.608, 7.499, 19.645], [8.733, 7.996, 16.081], [8.138, 4.505, 13.625], [1.925, 2.131, 15.792], [5.773, 7.301, 13.116], [8.919, 0.118, 16.174], [2.621, 2.087, 18.038], [6.967, 8.134, 11.512], [4.867, 1.34, 14.159], [6.494, 0.613, 15.254], [3.901, 10.14, 13.499], [1.793, 5.782, 16.01], [3.555, 7.228, 16.279], [3.312, 8.841, 14.913], [7.946, 9.264, 18.12], [1.892, 3.746, 12.16], [9.373, 3.935, 17.328], [2.987, 2.404, 14.159], [6.574, 5.647, 19.458], [10.585, 5.984, 17.546], [8.211, 4.004, 15.709], [11.681, 0.141, 15.192], [7.878, 3.943, 19.979]]}, "notes_on_the_results": {"known_limit": "Where our DFT code holds a lanthanide's 4f shell in the core, it uses pslibrary's PAW files with an added f projector. That projector was set by agreement with VASP, so a repeat in VASP isn't wholly independent. "}, "run_times": ["melt and quench of 2 cells with the learned potential PET-MAD, 64 runs (168 atoms): 2,068 to 5,717 s each on 4 vCPUs (AMD EPYC, Intel Xeon).", "r²SCAN relaxation in our DFT code, 128 runs (168 atoms): 324 to 1,745 s each on 16 vCPUs (AMD EPYC, Intel Xeon).", "HSE06 single point in our DFT code, 4 runs (168 atoms): 558 to 1,203 s each on 16 vCPUs (AMD EPYC, Intel Xeon)."]}